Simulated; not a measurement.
{"formula": "LaCoSi", "space_group": "P4/nmm", "property": "magnetocrystalline anisotropy and orbital moments", "method": {"name": "r²SCAN with spin–orbit coupling, in the projected form, by second variation, summed by tetrahedra", "program": "dft", "known_error": "On 20 ferromagnetic metals in our tests, given their measured structures and orders, it had the measured easy direction for 16 and the anisotropy constant within a factor of two for 10, but another order can reverse its sign. r²SCAN has no unique form for spins that can tilt. On 60 random magnets with small cells, in the DFT code but with smearing, older PAW data and coarser k-meshes, the spin–orbit part in its multicollinear form, which we trust less, differed from the projected form's by a median of 21%, and had the other sign for 6. In the projected form, second variation came within 10% of self-consistent runs for 56 of the 58 of those that had both."}, "notes": ["In the calculated order, spins are opposed in half of the Co–Co pairs at 2.86 Å and in all at 4.05 Å. The real crystal's pattern can be another.", "The anisotropy is for 0 K, and includes the dipolar energy. We haven't tested the orbital moments against measurements.", "The remaining notes are on the crystal's structure and ground state.", "r²SCAN+rVV10 can give a metal moments that are too large, or that the real one lacks, and can choose the wrong order."], "caution": "The crystal's structure or ground state is in some doubt; see the notes after the results.", "structure": {"origin_choice": 2, "cell": {"a": 4.048, "c": 7.217}, "sites": [["La", "2c", 0.25, 0.25, 0.3099], ["Co", "2a", 0.75, 0.25, 0], ["Si", "2c", 0.25, 0.25, 0.8405]], "relaxed_in": "r²SCAN+rVV10", "starting_structure": "a calculated one from the Materials Project"}, "values": {"anisotropy_constant_MJ_per_m3": 0.14, "anisotropy_energy_meV_per_magnetic_atom": 0.053, "easy_axis": "c", "hard_axis": "[110]", "direction_is_clear_of_the_k_point_error": true, "orbital_moments_μB": {"spins along c": {"Co": 0.038}, "spins along [1 −1 0]": {"Co": 0.039}}}, "ground_state": {"method": "r²SCAN+rVV10", "program": "dft", "energy_above_hull_meV_per_atom": 0, "magnetic_order": "antiferromagnetic", "kind_of_order_is_decided_in_this_method": false}, "notes_on_the_results": {"notes": ["Spin–orbit coupling is added to the collinear state by second variation. In r²SCAN the spin moments within atomic spheres are Co ±0.87 μB.", "The easiest direction is c. Spins along [1 −1 0] cost 0.053 meV per magnetic atom more, and along [110], the hardest, 0.117. The barrier between the first two is K = 0.145 MJ/m³, to within about 0.017 from the k-points and how they are summed. The order has less symmetry than the crystal, and these directions are for one of its domains.", "In meV per magnetic atom, the energy along [1 −1 0] less that along c is made of +0.050 from spin–orbit coupling in second variation with smearing, +0.006 from removing the smearing and −0.003 from the dipolar fields between the atoms (without a sample's shape). Half the change in each element's spin–orbit energy is La +0.047, Co +0.004, Si −0.003. That splits what two elements cause together equally between them, and would add up to the first part if second order were exact.", "Orbital moments are means over a site's atoms, projected on orthogonalised (Löwdin) atomic orbitals, in second variation, and positive where parallel to the atom's spin.", "The dipolar part is summed over the spin density of the run without spin–orbit coupling. It leaves out each atom's field on itself, taking an atom to be all the points that lie nearest to it.", "In its projected form, r²SCAN sees the spin density only along the direction that is being tested, so a tilt of the spins away from that direction has no exchange field.", "The finest k-mesh has 1,960 points. The directions' energies are summed on it by tetrahedra, which have no smearing but converge more slowly with the k-mesh. The density, the spin and orbital moments and the elements' shares have a Gaussian smearing of 0.1 eV. The PAW data and the cutoff, of 561 eV, are the defaults of the DFT code.", "The remaining notes are on the crystal's structure and ground state.", "Learned potentials relaxed some other structures of this formula and put them higher, and DFT didn't calculate them, so one may still be lower.", "The magnetic order is undecided, since the lowest states are too close to rank with confidence.", "In its magnetic order, a distortion strains the crystal by up to 1.0%, which is averaged out in the structure that is given."]}, "run_times": {"this_property": ["r²SCAN single point (12 atoms, 245 k-points, spin-polarised): 61 s on 4 vCPUs (Intel Xeon).", "NumPy and SciPy, dipolar sum over the spin density: 8 s on 4 vCPUs (Intel Xeon).", "r²SCAN single point with force-theorem magnetic anisotropy, continued from the converged state (12 atoms, 245 k-points, 1,960-point k-mesh for the non-self-consistent bands, spin-polarised): 16 min on 4 vCPUs (Intel Xeon).", "Together these used 67 vCPU-minutes."]}}